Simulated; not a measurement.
{"formula": "Eu2PdAuIn4", "space_group": "Amm2", "property": "plasma frequency and Fermi velocity", "method": {"name": "r²SCAN", "program": "The DFT code and BoltzTraP2 26.3.1", "known_error": "In our tests on 28 metals, its plasma frequencies missed the measured ones by 13% in the median and were mostly too high, most of all in the magnets Fe and FeSn, at 1.7 and 2.6 times the measured."}, "notes": ["BoltzTraP2 interpolated the bands from 1229 irreducible k-points. The sums over the Fermi surface are at 300 K, without spin–orbit coupling. The plasma frequency is Drude's, unscreened. All electrons are taken to have one mean free path λ, which isn't calculated. Correlations that make electrons heavier are left out.", "These are the figures of the magnetic order that is given, and can change much with that order.", "The remaining notes are on the crystal's structure and ground state.", "r²SCAN puts Eu's filled 4f levels too high, which narrows the gap of a compound of divalent Eu or closes it, and its volume can be 5% too small.", "r²SCAN can choose the wrong magnetic order in a metal."], "caution": "The crystal's structure or ground state is in some doubt; see the notes after the results.", "values": {"plasma_frequency_eV": 3.61, "rms_fermi_velocity_1e5_m_per_s": 4.52, "resistivity_times_mean_free_path_1e-16_ohm_m2": 19.4, "lowest_plasma_frequency_eV": 3.39, "highest_plasma_frequency_eV": 3.9, "resistivity_times_mean_free_path_along_best_axis_1e-16_ohm_m2": 16.5, "resistivity_times_mean_free_path_along_worst_axis_1e-16_ohm_m2": 21.4, "spin_polarisation_of_current_percent": -23}, "structure": {"cell": {"a": 7.71, "b": 4.595, "c": 10.894}, "sites": [["Eu", "2a", 0, 0, 0], ["Eu", "2b", 0.5, 0, 0.1396], ["Pd", "2a", 0, 0, 0.2817], ["Au", "2b", 0.5, 0, 0.853], ["In", "4c", 0.1938, 0, 0.7097], ["In", "4c", 0.2982, 0, 0.4263]], "relaxed_in": "r²SCAN", "starting_structure": "a calculated one from the Open Quantum Materials Database"}, "ground_state": {"method": "r²SCAN", "program": "dft", "energy_above_hull_meV_per_atom": 3, "magnetic_order": "ferromagnetic"}, "notes_on_the_results": {"notes": ["The plasma frequency is 3.90 eV along b, 3.52 along a and 3.39 along c, with a root mean square of 3.61.", "The resistivity times λ is 16.5 × 10⁻¹⁶ Ω m² along b, 21.0 along c and 21.4 along a, with a harmonic mean of 19.4.", "The mean plasma frequency is 2.24 eV for the majority spin and 2.83 eV for the minority spin, which add in squares. In these sums the two spins have 0.40 and 0.18 states per eV and atom, with root-mean-square velocities of 3.38 and 6.34 × 10⁵ m/s. With one relaxation time, the current's spin polarisation is 23%, in favour of the minority spin.", "The remaining notes are on the crystal's structure and ground state.", "Spin–orbit coupling takes the ground state's density of states at the Fermi level from 0.62 to 0.84 per eV per atom. So large a change may come from a sharp peak, and is then unreliable."]}, "run_times": {"this_property": ["r²SCAN single point with band energies, 9 runs (8 atoms, 576 k-points, spin-polarised): from 42 s (bands at 78 k-points) to 3.3 min (bands at 409 k-points) on 16 vCPUs (Intel Xeon), summing to 14 min.", "BoltzTraP2, band interpolation and Boltzmann transport, 4 runs (8 atoms): from 11 s (22 bands, 78 irreducible k-points) to 24 s (23 bands, 1,229 irreducible k-points) on 4 vCPUs (AMD EPYC), summing to 62 s.", "Together these used 3.7 vCPU-hours."]}}